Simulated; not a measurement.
{"formula": "As2SeS2", "space_group": "P2_1/c", "property": "effective masses", "method": {"name": "r²SCAN+rVV10 without spin–orbit coupling or phonons, as the bare bands' conductivity masses, averaged over each edge's carriers at 300 K", "program": "The DFT code and BoltzTraP2 26.3.1", "known_error": "In our tests against HSE06 with spin–orbit coupling, r²SCAN's mean masses were 8% off for the electrons of 12 semiconductors and 13% off for the holes of nine, which were mostly too light."}, "notes": ["The layers lie in the bc plane.", "A carrier's mass is the harmonic mean over directions.", "The distance to the next band is the least at one k-point, among the states within 0.1 eV of the edge.", "Coordinates of k are in the reciprocal axes of the conventional cell.", "The remaining notes are on the crystal's structure and ground state.", "The gap in r²SCAN+rVV10 is typically 20 to 30% too narrow, by our tests."], "caution": "The crystal's structure or ground state is in some doubt; see the notes after the results.", "structure": {"cell": {"a": 4.483, "b": 9.458, "c": 11.921, "beta": 107.48}, "sites": [["As", "4e", 0.053, 0.1288, 0.2785], ["As", "4e", 0.2881, 0.673, 0.9833], ["Se", "4e", 0.1802, 0.0825, 0.6633], ["S", "4e", 0.0602, 0.7044, 0.5987], ["S", "4e", 0.3688, 0.6313, 0.3831]], "relaxed_in": "r²SCAN+rVV10", "starting_structure": "a calculated one from the Alexandria database"}, "values": {"electron_mass_mₑ": 0.58, "electron_masses_by_direction_mₑ": {"at 12° from the normal to the bc plane": 0.3, "at 12° from c": 1.1, "along b": 1.2}, "electron_mass_within_layers_mₑ": 1.1, "electron_density_of_states_mass_mₑ": 0.72, "effective_density_of_conduction_states_at_300_K_per_cm3": 1.5e+19, "conduction_bottom_at": "Γ", "distance_to_the_next_conduction_band_eV": 0.44, "hole_mass_mₑ": 0.81, "hole_masses_by_direction_mₑ": {"at 5° from c": 0.48, "along b": 1.1, "at 5° from the normal to the bc plane": 1.4}, "hole_mass_within_layers_mₑ": 0.67, "hole_density_of_states_mass_mₑ": 1.1, "effective_density_of_valence_states_at_300_K_per_cm3": 2.7e+19, "valence_top_at": "zone-boundary point k = (0.5, 0, 0)", "distance_to_the_next_valence_band_eV": 0.14}, "ground_state": {"method": "r²SCAN+rVV10", "program": "dft", "energy_above_hull_meV_per_atom": 20, "magnetic_order": "none"}, "notes_on_the_results": {"notes": ["The remaining notes are on the crystal's structure and ground state.", "The crystal lies 20 meV per atom above another structure of this formula, one from our own calculations in space group P2_1/c too but with its atoms arranged differently."]}, "run_times": {"this_property": ["r²SCAN+rVV10 single point with band energies, 6 runs (20 atoms, 20 k-points): from 11 s (bands at 44 k-points) to 2.8 min (bands at 320 k-points) on 16 vCPUs, summing to 4.9 min.", "BoltzTraP2, band interpolation and Boltzmann transport (20 atoms, 6 bands, 793 irreducible k-points): 25 s on 4 vCPUs (AMD EPYC).", "Together these used 80 vCPU-minutes."]}}